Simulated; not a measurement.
{"formula": "Y3Pd3InAl2", "space_group": "Amm2", "property": "surface energy and work function", "of": {"face": "(0 1 1)", "terminations": ["YAl, with Pd at 0.13 Å beneath it as cut", "In, with Pd at 0.58 Å beneath it as cut"]}, "method": {"name": "r²SCAN on a slab", "program": "dft", "known_error": "In our r²SCAN tests, work functions were 0.2 eV too low on average and up to 0.7 (37 faces of 16 crystals), and five elements' mean surface energies within 21% of measurement; compounds' are untested."}, "notes": ["The surface stress is rough: in our test on one face of a metal, it went from 0.8 to 1.9 N/m with the mesh and the thickness.", "The cut breaks 10.4 Y–Pd (3.02 to 3.13 Å), 6.9 In–Al (3.13 Å), 6.9 Pd–In (2.80 Å), 6.9 Y–Al (3.33 Å), 6.9 Y–In (3.30 Å) and 3.5 Pd–Al (2.79 Å) bonds per nm², for the two new faces together.", "The slab's two sides differ, so its energy and stress are their means, and any pair of numbers is in the order of the terminations.", "The slab is bare and stoichiometric. A learned potential (PET-OMat) chose its cut and starting positions, from which r²SCAN relaxed it, with its middle held. A reconstruction may have been missed, and no other thickness was tried."], "values": {"mean_surface_energy_J_per_m2": 1.33, "work_function_eV": [3.43, 4.14], "mean_tensile_surface_stress_averaged_over_directions_N_per_m": 0.9, "outer_atoms_move_out_from_slab_middle_A": [{"Al": -0.15, "Y": -0.11}, {"In": 0.06}]}, "structure": {"cell": {"a": 3.949, "b": 12.589, "c": 7.431}, "sites": [["Y", "2a", 0, 0, 0], ["Y", "4d", 0, 0.2087, 0.3821], ["Pd", "2a", 0, 0, 0.6106], ["Pd", "4e", 0.5, 0.1713, 0.082], ["In", "2b", 0.5, 0, 0.3436], ["Al", "4e", 0.5, 0.1208, 0.7114]], "relaxed_in": "r²SCAN", "starting_structure": "a calculated one, made by putting other elements into a structure from the Materials Project or the Crystallography Open Database and relaxing it with the learned potential PET-OMat", "slab": {"atoms": 18, "thickness_A": 12.8, "surface_cell": {"a": 3.95, "b": 7.31, "gamma": 90.0}}}, "ground_state": {"method": "r²SCAN", "program": "dft", "energy_above_hull_meV_per_atom": 12, "magnetic_order": "none"}, "notes_on_the_results": {"notes": ["Another cut of this face gives 1.33 J/m², as the mean of its two sides."]}, "run_times": {"this_property": ["The learned potential PET-OMat, first guess at the structure, which DFT may not use (9 atoms): 7 s on 4 vCPUs (Intel Xeon).", "The learned potential PET-OMat, screening and relaxations of candidate slabs, 3 runs (at most 112 atoms): from 40 s (1 face) to 4.2 min (12 faces) on 16 vCPUs, summing to 5.5 min.", "r²SCAN relaxation in a fixed cell, 6 runs (cell with vacuum, 5 steps): from 20 s (18 atoms, 50 k-points) to 95 s (36 atoms, 30 k-points) on 16 vCPUs, summing to 4.3 min.", "r²SCAN single point, 11 runs: from 19 s (9 atoms, 1,232 k-points) to 1.9 min (18 atoms, 112 k-points, cell with vacuum) on 16 vCPUs, summing to 11 min.", "Together these used 5.5 vCPU-hours.", "These runs were for 6 cuts of its faces together."]}}